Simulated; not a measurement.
{"formula": "Ba6Ge2F", "space_group": "P2_1/c", "property": "Bader charges", "method": {"name": "r²SCAN, with Bader's analysis of the density", "program": "our DFT code", "known_error": "In our tests on over 100 crystals, our DFT code's and VASP's mean charges of an element differed by 0.01 e in the median, and by about 0.3 e at most, in perchlorates, where our DFT code's match a calculation with all the electrons."}, "notes": ["Sites are numbered by element in the order of the structure's list, and are given only where an element's atoms differ by 0.05 e or more.", "A Bader charge is not an oxidation state: in a salt it's usually smaller, and in an alloy it also counts how the atoms share the space.", "Our own script averages the atoms' charges, and gives any maximum of the density on a bond between two like atoms of a non-metal or metalloid to those atoms.", "The remaining notes are on the crystal's structure and ground state.", "r²SCAN can give a metal moments that are too large, or that the real one lacks, and can choose the wrong order."], "caution": "Some of these results are doubtful; see the notes after them.", "structure": {"cell": {"a": 7.549, "b": 9.126, "c": 12.613, "beta": 125.42}, "sites": [["Ba", "4e", 0.1277, 0.0393, 0.2504], ["Ba", "4e", 0.2136, 0.6826, 0.0658], ["Ba", "4e", 0.3935, 0.159, 0.0617], ["Ge", "4e", 0.3027, 0.1204, 0.7458], ["F", "2a", 0, 0, 0]], "relaxed_in": "r²SCAN", "starting_structure": "a calculated one from the Alexandria database"}, "values": {"mean_charges_e": null}, "ground_state": {"method": "r²SCAN", "program": "our DFT code", "energy_above_hull_meV_per_atom": 87, "magnetic_order": "ferromagnetic", "kind_of_order_is_decided_in_this_method": false}, "notes_on_the_results": {"notes": ["A run for this analysis departs from the ground state's: a moment differs by 1.83 μB. So one of the two isn't converged, or they are in different states. For that reason its figures, which follow, don't count as the crystal's values.", "Bader charges, in e, as each element's mean: Ba +0.91, Ge −2.19 and F −0.91.", "The density has maxima away from the nuclei, whose 0.19 electrons per formula unit belong to no atom.", "Where an element's atoms differ, their charges by site are: Ba1 +0.88, Ba2 +0.84 and Ba3 +1.02.", "The atoms' regions have mean volumes, in Å³, of: Ba 38.3, Ge 51.2 and F 16.8.", "The remaining notes are on the crystal's structure and ground state.", "The magnetic order is undecided, since the lowest states are too close to rank with confidence."]}, "run_times": {"this_property": ["Our DFT code, r²SCAN single point with Bader charges, 2 runs (18 atoms, 150 k-points, spin-polarised): 3.2 to 3.9 min each on 16 vCPUs (Intel Xeon)."]}}